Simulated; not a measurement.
{"formula": "Cu2InGaS4", "space_group": "I-4", "property": "surface energy and band edges", "of": {"face": "(1 0 2)", "terminations": ["S, with Cu2InGaS2 at 0.11 Å beneath it as cut", "S, with Cu2InGaS2 at 0.10 Å beneath it as cut"]}, "method": {"name": "r²SCAN on a slab, with HSE06 for the band edges that are marked so", "program": "dft", "known_error": "In our tests on ten faces, ionisation energies were on average 0.4 eV off in HSE06 and 0.8 in r²SCAN, and up to 1.1 and 1.7 too low (MgO), and seven faces' affinities 0.3 and 0.4 eV off on average, and up to 0.9 and 1.2; the surface energy is untested."}, "notes": ["The band edges are the crystal's own, and leave out the face's states in the gap, which either side may hold.", "The cut breaks 4.8 Cu–S (2.30 to 2.32 Å), 2.4 Ga–S (2.30 Å) and 2.4 In–S (2.48 Å) bonds per nm², for the two new faces together.", "The slab's two sides differ, so its energy and stress are their means, and any pair of numbers is in the order of the terminations.", "The slab is bare and stoichiometric. A learned potential (PET-OMat) chose its cut and starting positions, from which r²SCAN relaxed it, with its middle held. A reconstruction may have been missed.", "The remaining notes are on the crystal's structure and ground state.", "r²SCAN puts Cu's and Ag's filled d levels too high, so such a compound's gap is typically 0.6 to 1.1 eV too narrow, and can close."], "structure": {"cell": {"a": 5.416, "c": 10.839}, "sites": [["Cu", "2a", 0, 0, 0], ["Cu", "2c", 0, 0.5, 0.25], ["In", "2b", 0, 0, 0.5], ["Ga", "2d", 0, 0.5, 0.75], ["S", "8g", 0.2342, 0.2363, 0.8685]], "relaxed_in": "r²SCAN", "starting_structure": "a calculated one from the Open Quantum Materials Database", "slab": {"atoms": 72, "thickness_A": 17.2, "surface_cell": {"a": 5.42, "b": 15.32, "gamma": 90.0}}}, "values": {"mean_surface_energy_J_per_m2": 0.59, "ionisation_energy_eV": [5.3, 5.25], "electron_affinity_eV": [4.51, 4.46], "ionisation_energy_hse06_eV": [5.96, 5.9], "electron_affinity_hse06_eV": [4.28, 4.22], "filled_surface_states_above_valence_top_eV": 0.17, "mean_tensile_surface_stress_averaged_over_directions_N_per_m": 0.2, "outer_atoms_move_out_from_slab_middle_A": [{"S": 0.18}, {"S": 0.01}]}, "ground_state": {"method": "r²SCAN", "program": "dft", "energy_above_hull_meV_per_atom": 4, "magnetic_order": "none"}, "run_times": {"this_property": ["The learned potential PET-OMat, first guess at the structure, which DFT may not use (8 atoms): 9 s on 4 vCPUs (AMD EPYC).", "The learned potential PET-OMat, screening and relaxations of candidate slabs, 4 runs (at most 128 atoms): from 41 s (1 face) to 8.4 min (14 faces) on 16 vCPUs (AMD EPYC), summing to 12 min.", "r²SCAN single point, 18 runs: from 20 s (24 atoms, 30 k-points, cell with vacuum) to 4.4 min (48 atoms, 72 k-points, cell with vacuum) on 16 vCPUs (AMD EPYC), summing to 22 min.", "r²SCAN single point, 7 runs: from 17 s (8 atoms, 225 k-points) to 33 s (24 atoms, 9 k-points, cell with vacuum) on 4 vCPUs (AMD EPYC), summing to 3.1 min.", "r²SCAN relaxation in a fixed cell, 8 runs (cell with vacuum): from 33 s (24 atoms, 20 k-points, 5 steps) to 90 s (72 atoms, 10 k-points, 5 steps) on 16 vCPUs (AMD EPYC), summing to 7.0 min.", "r²SCAN single point with band energies, 4 runs (cell with vacuum): from 66 s (40 atoms, 25 k-points, bands at 20 k-points) to 3.3 min (72 atoms, 12 k-points, bands at 22 k-points) on 16 vCPUs (AMD EPYC), summing to 7.1 min.", "r²SCAN single point with band energies, 2 runs (8 atoms, bands at 1 k-point): 9 s (5×5×5 k-mesh) and 12 s (128 k-points) on 4 vCPUs (AMD EPYC).", "HSE06 single point (8 atoms, 5×5×5 k-mesh): 19 s on 16 vCPUs (AMD EPYC).", "HSE06 single point, 4 runs (cell with vacuum): from 7.3 min (24 atoms, 9 k-points) to 39 min (48 atoms, 6 k-points) on 16 vCPUs (AMD EPYC), summing to 64 min.", "Together these used 30 vCPU-hours.", "These runs were for 5 cuts of its faces together."]}}